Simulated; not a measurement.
{"formula": "ZnNi2IrO6", "space_group": "R3", "property": "piezoelectric response", "method": {"name": "r²SCAN+U (U = 2.4 eV on Ni), from the Berry phases and stresses of strained cells, the Born charges and the vibrations at Γ, at 0 K, with those charges from Berry phases, and with the electronic permittivity in HSE06, in its magnetic order", "program": "dft", "known_error": "In our tests of r²SCAN on three crystals like wurtzite, d₃₃ was 2 to 20% from the measured one, and a soft crystal's coefficients, or those whose electrons' and atoms' parts largely cancel, can be much further off; none of those tests was on a magnet."}, "notes": ["Perturbation theory here doesn't take r²SCAN with spin, so the electronic permittivity, on which k² and g rest in part, is HSE06's. In our tests HSE06's electronic permittivity was 5% below the measured one in MnO, and 7 to 25% below PBEsol+U's in four oxides.", "The coefficients are the independent ones of one domain, in Voigt's notation, with x along a and y in the plane of a and b. e is for a held strain, and d for a free crystal. Both change sign in the inverted crystal.", "The values leave out spin–orbit coupling.", "The remaining notes are on the crystal's structure and ground state.", "The magnetic orders were compared without spin–orbit coupling, which is strong on Ir, and can change which is lowest.", "r²SCAN+U can choose the wrong magnetic order, or give one to a crystal that really has none."], "caution": "Some of these results are doubtful; see the notes after them.", "values": {"largest_longitudinal_e_C_per_m2": 1.72, "largest_longitudinal_d_pC_per_N": 18.2, "largest_shear_d_pC_per_N": 34.6, "size_of_hydrostatic_d_pC_per_N": 3.2, "largest_longitudinal_g_mV_m_per_N": 78.6, "largest_thickness_coupling_k2_percent": 6.2, "largest_shear_thickness_coupling_k2_percent": 20.2, "largest_clamped_film_e31f_C_per_m2": 2.21, "largest_harvesting_figure_GPa": 23.6, "e_C_per_m2": {"e11": -0.44, "e14": -0.08, "e15": -0.94, "e22": -0.96, "e31": -0.75, "e33": -0.27}, "d_pC_per_N": {"d11": -5.1, "d14": -2.7, "d15": -25.3, "d22": -10.6, "d31": -2.0, "d33": 0.8}, "elastic_constants_GPa": {"C11": 278, "C12": 140, "C13": 115, "C33": 246, "C44": 57.7, "C14": 18.5, "C15": -12.4}}, "structure": {"cell": {"a": 5.088, "c": 13.686}, "sites": [["Zn", "3a", 0, 0, 0], ["Ni", "3a", 0, 0, 0.211], ["Ni", "3a", 0, 0, 0.7186], ["Ir", "3a", 0, 0, 0.5181], ["O", "9b", 0.0068, 0.3568, 0.7834], ["O", "9b", 0.0413, 0.6736, 0.2787]], "relaxed_in": "r²SCAN+U (U = 2.4 eV on Ni)", "starting_structure": "a calculated one from the Alexandria database"}, "ground_state": {"method": "r²SCAN+U", "program": "dft", "energy_above_hull_meV_per_atom": 50, "magnetic_order": "ferrimagnetic"}, "notes_on_the_results": {"notes": ["The longitudinal e is largest in size along (x, y, z) = (−0.13, 0.89, 0.44), at −1.72 C/m². Of that, −0.45 comes from the electrons with the atoms held, and −1.27 from the atoms' shifts.", "A plate's most nearly longitudinal thickness vibration has a coupling k² of up to 6.2%, with the plate's normal along (x, y, z) = (−0.14, 0.86, 0.49). Along it, the static permittivity with the cell held is 21.7, and the stiffness against stretching is 230 GPa. A shear thickness vibration's k² is up to 20.2%, with the normal along (x, y, z) = (0.35, 0.94, 0.00). Its motion is along (x, y, z) = (−0.54, 0.19, 0.82), with an e of 1.38 C/m² in size and a stiffness at zero field of 40.7 GPa. The static permittivity along that normal is 20.8.", "In a film that its substrate holds in the plane, the transverse coefficient e₃₁,f, which is the charge on its faces for a stretch in the plane, is up to 2.21 C/m² in size, with the film's normal along (x, y, z) = (−0.16, 0.99, 0.04). With that normal, e₃₁,f is +2.21 C/m² for a stretch along (x, y, z) = (0.99, 0.16, 0.06), against +0.72 for one across that. Of the +2.21, +0.80 comes from the electrons with the atoms held, and +1.41 from the atoms' shifts, to which the vibration at 182 cm⁻¹ (73% Zn and 13% Ir, by kinetic energy) gives +0.95. The harvesting figure e₃₁,f²/ε is up to 23.6 GPa, with the normal along (x, y, z) = (−0.16, 0.99, 0.05), where the film's relative permittivity is 23.3.", "In size, the largest longitudinal d is 18.2 pC/N, along (x, y, z) = (−0.13, 0.90, 0.41). The largest voltage coefficient g of a plate with electrodes on its faces, which is d over the free crystal's permittivity, both along its normal, is 78.6 mV m/N, along (x, y, z) = (−0.13, 0.90, 0.42). The largest shear coefficient of any cut is 34.6 pC/N in size, with the field along (x, y, z) = (0.37, 0.93, 0.00), and the shear in a plane that contains the field. The hydrostatic coefficient, which is the polarisation that an equal pressure on all sides gives, is 3.2 pC/N in size. For a field along the polar axis, in whichever sense gives the larger result, the least of the three principal strain coefficients is −0.8 pC/N. That is no further from zero than its error of 0.8 pC/N, so its sign isn't settled.", "For comparison, the crystal was relaxed again and calculated wholly in PBEsol, with a U of 2.5 eV on Ir and 6.2 eV on Ni. Its volume there is the same. Its gap on the k-mesh is then 0.28 eV. That gives a largest longitudinal e of 1.63 C/m² and d of 18.0 pC/N. That relaxation, and any run in PBEsol with phonons or Berry phases, count in this record's times, but not in its values.", "The remaining notes are on the crystal's structure and ground state.", "The crystal has moments on Ir, which has no U, and in our tests on such compounds so narrow a gap in r²SCAN+U was typically a seventh of HSE06's."]}, "run_times": {"this_property": ["r²SCAN+U finite-difference Γ-point phonons with their ground state (10 atoms, 432 k-points, spin-polarised): 3.8 min on 16 vCPUs (AMD EPYC).", "r²SCAN+U single point with Berry-phase polarisation, 26 runs (10 atoms, spin-polarised): from 7 s (8×8×8 k-mesh) to 38 s (9×9×9 k-mesh) on 16 vCPUs (AMD EPYC), summing to 8.8 min.", "HSE06 single point (10 atoms, 98 k-points, spin-polarised): 60 s on 16 vCPUs (AMD EPYC).", "HSE06 DFPT permittivity and Born charges with their ground state (10 atoms, 98 k-points, further k-points of its own for the field's response, spin-polarised): 2.8 min on 32 vCPUs (AMD EPYC).", "PBEsol+U single point, 14 runs (10 atoms, spin-polarised): from 8 s (4×4×4 k-mesh, light settings) to 40 s (8×8×8 k-mesh) on 4 vCPUs (Intel Xeon), summing to 4.6 min.", "PBEsol+U search for the lowest filling of the orbitals, 2 runs (10 atoms, 3×3×3 k-mesh, spin-polarised, light settings): 9 to 20 s each on 4 vCPUs (Intel Xeon).", "PBEsol+U relaxation (10 atoms, 6×6×6 k-mesh, spin-polarised, 6 steps): 25 s on 16 vCPUs (Intel Xeon).", "PBEsol+U single point with band energies (10 atoms, 432 k-points, bands at 249 k-points, spin-polarised): 27 s on 16 vCPUs (Intel Xeon).", "PBEsol+U single point with band energies, 2 runs (10 atoms, 432 k-points, spin-polarised): 39 s (bands at 15 k-points) and 54 s (bands at 66 k-points) on 4 vCPUs (Intel Xeon).", "PBEsol+U DFPT Γ-point phonons, permittivity and Born charges with their ground state (10 atoms, 432 k-points, further k-points of its own for the field's response, spin-polarised): 78 s on 16 vCPUs (AMD EPYC).", "PBEsol+U single point with Berry-phase polarisation (10 atoms, 9×9×9 k-mesh, spin-polarised): 22 s on 4 vCPUs (AMD EPYC).", "PBEsol+U single point with Berry-phase polarisation, 4 runs (10 atoms, 9×9×9 k-mesh, spin-polarised): 18 to 20 s each on 16 vCPUs (AMD EPYC), summing to 76 s.", "Together these used 6.5 vCPU-hours."]}}